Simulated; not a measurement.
{"formula": "BiN2F5", "space_group": "Immm", "property": "dielectric response", "method": {"name": "r²SCAN perturbation theory for the field, and r²SCAN+rVV10 finite displacements for the vibrations, at 0 K", "program": "dft", "known_error": "In our tests of r²SCAN on salts of Pb or Bi, without spin–orbit coupling, the static permittivity was typically 17% from the measured one and up to 68% (12 crystals), and no electronic permittivity under 10 was compared with a measurement."}, "notes": ["The indices and the reflectance, at normal incidence, hold well below the gap and above the vibrations, and the polarisability is by Clausius and Mossotti's relation. A single permittivity is a mean over directions, and the single index and the reflectance follow from the mean electronic permittivity. The principal indices are listed lowest first, and the birefringence is their spread.", "Tensors have x along a and y in the plane of a and b, and a Born tensor is that of the atom at its site's listed position, with a row for each direction of the field. An element's sites are numbered in the structure's order.", "The listed frequencies are harmonic, at Γ and transverse, with each degenerate set given once. Stability away from Γ wasn't calculated."], "caution": "The crystal's structure or ground state is in some doubt; see the notes after the results.", "values": {"static_permittivity": 4.58, "electronic_permittivity": 2.15, "ionic_permittivity": 2.42, "refractive_index": 1.47, "principal_refractive_indices": [1.452, 1.468, 1.483], "birefringence": 0.031, "reflectance_below_the_gap": 0.036, "electronic_polarisability_Å3_per_formula_unit": 9.06, "static_permittivity_tensor": [[7.89, 0, 0], [0, 3.11, 0], [0, 0, 2.74]], "electronic_permittivity_tensor": [[2.16, 0, 0], [0, 2.2, 0], [0, 0, 2.11]], "born_charges_e": [{"site": "Bi", "mean": 4.1, "tensor": [[5.18, 0, 0], [0, 3.69, 0], [0, 0, 3.41]]}, {"site": "N", "mean": 0.01, "tensor": [[0, 0, 0], [0, -0.02, 0], [0, 0, 0.04]]}, {"site": "F1", "mean": -1.31, "tensor": [[-2.91, 0, 0], [0, -0.55, 0], [0, 0, -0.47]]}, {"site": "F2", "mean": -0.7, "tensor": [[-0.57, 0, 0], [0, -0.77, -0.2], [0, -0.22, -0.75]]}], "infrared_active_frequencies_cm-1": [75, 86, 89, 140, 143, 161, 200, 202, 437, 603, 605], "permittivity_that_each_adds": [0.57, 0.06, 0.0, 0.0, 1.07, 0.01, 0.19, 0.16, 0.27, 0.05, 0.05], "other_optical_frequencies_cm-1": [50, 87, 92, 138, 153, 166, 229, 577, 586, 2414], "highest_polar_longitudinal_frequency_cm-1": 625}, "structure": {"cell": {"a": 4.274, "b": 7.269, "c": 8.795}, "sites": [["Bi", "2a", 0, 0, 0], ["N", "4h", 0, 0.0752, 0.5], ["F", "2b", 0, 0.5, 0.5], ["F", "8l", 0, 0.1897, 0.1587]], "relaxed_in": "r²SCAN+rVV10", "starting_structure": "a calculated one from the Alexandria database"}, "ground_state": {"method": "r²SCAN+rVV10", "program": "dft", "energy_above_hull_meV_per_atom": 62, "magnetic_order": "none"}, "notes_on_the_results": {"notes": ["Of the 2.42 that the ions add to the mean permittivity, 1.07 comes from the vibration at 143 cm⁻¹ (kinetic energy 71% F, 16% Bi and 12% N), 0.57 from that at 75 cm⁻¹ (79% N and 17% Bi) and 0.27 from that at 437 cm⁻¹ (97% F). The polar vibrations' mean frequency, weighted by what each adds and taken over inverse squares, is 119 cm⁻¹.", "The lowest optical vibration's kinetic energy is 97% F, and the highest one's 100% N.", "The structure's symmetry forbids piezoelectricity.", "The remaining notes are on the crystal's structure and ground state.", "The crystal's relaxation began in space group P-1 with 8 atoms in the primitive cell, and ended within 0.03 Å of the higher symmetry of space group Immm.", "Spin–orbit coupling narrows the gap in r²SCAN+rVV10 little, if at all. In our tests on such compounds of Pb, Bi or Po, that gap was typically 20 to 30% narrower than HSE06's, which may itself be too wide."]}, "run_times": {"this_property": ["r²SCAN+rVV10 finite-difference Γ-point phonons with their ground state (8 atoms, 72 k-points): 25 s on 16 vCPUs (Intel Xeon).", "r²SCAN DFPT permittivity and Born charges with their ground state (8 atoms, 72 k-points, further k-points of its own for the field's response): 9 s on 16 vCPUs (AMD EPYC).", "Together these used 9.1 vCPU-minutes."]}}